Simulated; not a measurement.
{"formula": "BePo", "space_group": "F-43m", "property": "electronic permittivity and Born charges", "method": {"name": "HSE06 perturbation theory, with the ions held, on the structure from r²SCAN", "program": "dft", "known_error": "In our tests of HSE06 on 19 crystals without moments, the electronic permittivity was typically 2% from the measured one, and at worst 35% too low, but no tested crystal had Po."}, "notes": ["The indices and the reflectance, at normal incidence, hold well below the gap and above the vibrations, and the polarisability is by Clausius and Mossotti's relation.", "The structure's stability wasn't tested in HSE06.", "The values leave out spin–orbit coupling.", "The remaining notes are on the crystal's structure and ground state.", "Nearly all the compounds of Po from which the hull is built are copies of like elements' compounds, so a missing competing phase is likelier than usual.", "Without spin–orbit coupling, the gap in r²SCAN of a compound of Pb, Bi or Po can be far wider than the real one, as it is in PbTe and Bi₂Te₃.", "With spin–orbit coupling a gap in r²SCAN is usually too narrow, so it needn't be nearer the real one than the gap without."], "structure": {"cell": {"a": 5.87}, "sites": [["Be", "4a", 0, 0, 0], ["Po", "4c", 0.25, 0.25, 0.25]], "relaxed_in": "r²SCAN", "starting_structure": "a calculated one from the Materials Cloud three-dimensional crystals database, as copied in the data set Massive Atomic Diversity"}, "values": {"electronic_permittivity": 8.23, "refractive_index": 2.87, "principal_refractive_indices": [2.869, 2.869, 2.869], "birefringence": 0.0, "reflectance_below_the_gap": 0.233, "electronic_polarisability_Å3_per_formula_unit": 8.53, "electronic_permittivity_tensor": [[8.23, 0, 0], [0, 8.23, 0], [0, 0, 8.23]], "born_charges_e": [{"site": "Be", "mean": 1.48}, {"site": "Po", "mean": -1.48}]}, "ground_state": {"method": "r²SCAN", "program": "dft", "energy_above_hull_meV_per_atom": 0, "magnetic_order": "none"}, "run_times": {"this_property": ["HSE06 single point (2 atoms, 5×5×5 k-mesh): 6 s on 16 vCPUs (AMD EPYC).", "HSE06 DFPT permittivity and Born charges with their ground state (2 atoms, 5×5×5 k-mesh, 6×6×6 k-mesh for the field's response in a reduced basis, 10×10×10 k-mesh for the sum of the electric susceptibility, 3×3×3 k-mesh for the exact exchange in that response): 28 s on 16 vCPUs (AMD EPYC).", "Together these used 9.1 vCPU-minutes."]}}